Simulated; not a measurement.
{"formula": "LaSc2Ag", "space_group": "P4mm", "property": "magnetic moments under pressure", "method": {"name": "r²SCAN, from cells of slightly less and more volume with the shape and atoms relaxed, at 0 K", "program": "dft", "known_error": "In our tests of r²SCAN on three strongly magnetic metals, the net moment's fall with pressure was within 12% of the measured one in two of them, but three times too small in YFe₂, and in 29 crystals whose d ln m/d ln V was 1 or more, another meta-GGA found no magnetic order in half, and typically differed by a factor of two in the rest."}, "notes": ["The remaining notes are on the crystal's structure and ground state.", "r²SCAN can give a metal moments that are too large, or that the real one lacks, and can choose the wrong order."], "caution": "The crystal's structure or ground state is in some doubt; see the notes after the results.", "structure": {"cell": {"a": 3.453, "c": 8.685}, "sites": [["La", "1a", 0, 0, 0], ["Sc", "1a", 0, 0, 0.4437], ["Sc", "1b", 0.5, 0.5, 0.6861], ["Ag", "1b", 0.5, 0.5, 0.2675]], "relaxed_in": "r²SCAN", "starting_structure": "a calculated one from the Alexandria database"}, "values": {"log_moment_slope_with_log_volume": -0.15, "hydrostatic_bulk_modulus_GPa": 52.6}, "ground_state": {"method": "r²SCAN", "program": "dft", "energy_above_hull_meV_per_atom": 58, "magnetic_order": "ferromagnetic", "kind_of_order_is_decided_in_this_method": false}, "notes_on_the_results": {"notes": ["With 2% less and more volume (steps of 0.02 in ln V), and the shape and atoms relaxed, in the same magnetic order, the pressure changes by +1.09 and −1.01 GPa, which is a bulk modulus of 52.6 GPa. Each 1% of volume changes a by 0.38% and c by 0.23%.", "The integral of the spin density's size, which is 0.41 μB per atom, changes by +0.33% when squeezed and by −0.28% when stretched, so d ln m/d ln V is −0.15. The net moment changes by +0.018 and −0.017 μB per formula unit.", "The remaining notes are on the crystal's structure and ground state.", "The magnetic order is undecided, since the lowest states are too close to rank with confidence."]}, "run_times": {"this_property": ["r²SCAN relaxation in a fixed cell, 5 runs (4 atoms, 1,960 k-points, spin-polarised): from 12 s (1 step) to 66 s (4 steps) on 16 vCPUs, summing to 2.8 min."]}}